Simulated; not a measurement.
{"formula": "C12H14CdN4O7S", "space_group": "Cc", "property": "spin–orbit splittings at the band edges", "method": {"name": "r²SCAN with spin–orbit coupling", "program": "dft", "known_error": "In our tests on 11 semiconductors with no atom heavier than tellurium, r²SCAN's split-off energies were typically 5% under the measured ones (in Carrier and Wei, arXiv:cond-mat/0403409), while its gaps are usually too narrow, and its spin splittings have had only one test against measurement (Sakano et al., arXiv:1205.3005)."}, "notes": ["The bands, and so the gap, were made self-consistent with spin–orbit coupling, with no atom moved.", "Coordinates of k are in the reciprocal axes of the conventional cell.", "The remaining notes are on the crystal's structure and ground state.", "The gap in r²SCAN+rVV10 is typically 20 to 30% too narrow, by our tests."], "values": {"r²SCAN_gap_without_the_coupling_eV": 2.69, "r²SCAN_gap_with_the_coupling_eV": 2.69, "valence_top_at": "near k = (0.5, 0.17, 0)", "conduction_bottom_at": "near k = (0.02, 0.98, 0.08)", "valence_spin_splitting_meV": 0, "valence_spin_splitting_coefficient_α_eV_Å": "under 0.05", "conduction_spin_splitting_meV": 0, "conduction_spin_splitting_coefficient_α_eV_Å": "under 0.05"}, "structure": {"cell": {"a": 7.39, "b": 30.304, "c": 8.011, "beta": 115.97}, "sites": [["Cd", "4a", -0.0008, 0.1749, -0.0029], ["C", "4a", 0.0266, 0.4708, 0.1742], ["C", "4a", 0.0735, 0.3603, 0.4559], ["C", "4a", 0.1215, 0.2878, 0.5457], ["C", "4a", 0.1504, 0.4421, 0.7609], ["C", "4a", 0.2185, 0.4833, 0.2001], ["C", "4a", 0.2454, 0.1015, 0.8798], ["C", "4a", 0.2802, 0.4732, 0.7445], ["C", "4a", 0.3158, 0.0798, 0.2422], ["C", "4a", 0.3806, 0.1409, 0.9452], ["C", "4a", 0.3958, 0.0019, 0.1883], ["C", "4a", 0.43, 0.2134, 0.0368], ["C", "4a", 0.4567, 0.0457, 0.2313], ["O", "4a", 0.0335, 0.134, 0.3614], ["O", "4a", 0.1419, 0.3365, 0.9086], ["O", "4a", 0.1732, 0.1926, 0.3107], ["O", "4a", 0.2082, 0.1783, 0.5886], ["O", "4a", 0.2664, 0.3786, 0.1531], ["O", "4a", 0.308, 0.3074, 0.1814], ["O", "4a", 0.4893, 0.2491, 0.4936], ["N", "4a", 0.1372, 0.1675, 0.4234], ["N", "4a", 0.1913, 0.3248, 0.5047], ["N", "4a", 0.2371, 0.3418, 0.0773], ["N", "4a", 0.3118, 0.1779, 0.9871], ["H", "4a", 0.1038, 0.2698, 0.0663], ["H", "4a", 0.133, 0.3902, 0.4239], ["H", "4a", 0.131, 0.1071, 0.7375], ["H", "4a", 0.2003, 0.4084, 0.7995], ["H", "4a", 0.2185, 0.2591, 0.5863], ["H", "4a", 0.2444, 0.0076, 0.6645], ["H", "4a", 0.2401, 0.0689, 0.3252], ["H", "4a", 0.3171, 0.459, 0.1842], ["H", "4a", 0.3324, 0.0722, 0.8821], ["H", "4a", 0.3737, 0.2434, 0.0712], ["H", "4a", 0.394, 0.1107, 0.2996], ["H", "4a", 0.3766, 0.2292, 0.4244], ["H", "4a", 0.43, 0.4633, 0.7665], ["H", "4a", 0.4798, 0.0632, 0.64], ["S", "4a", 0.1064, 0.0903, 0.0135]], "relaxed_in": "r²SCAN+rVV10", "starting_structure": "a measured one from the Crystallography Open Database"}, "ground_state": {"method": "r²SCAN+rVV10", "program": "dft", "energy_above_hull_meV_per_atom": 421, "magnetic_order": "none"}, "notes_on_the_results": {"notes": ["Without the coupling, neither edge is a threefold level that lies clear of the other bands, so no split-off energy is given.", "Spins at the valence edge: the band's two branches lie within 1 meV of each other. Near the zone-boundary point k = (0.5, 0.5, 0) they have no splitting that is linear in k, or one with a coefficient under 0.05 eV Å.", "Spins at the conduction edge: the band's two branches lie within 1 meV of each other. Near the zone-boundary point k = (0, 1, 0) they have no splitting that is linear in k, or one with a coefficient under 0.05 eV Å."]}, "run_times": {"this_property": ["r²SCAN single point, 2 runs (78 atoms): 16 s (12 k-points) and 34 s (60 k-points) on 16 vCPUs (AMD EPYC).", "r²SCAN single point with band energies, 2 runs (78 atoms, 12 k-points): 39 s (bands at 41 k-points) and 43 s (bands at 44 k-points) on 16 vCPUs (AMD EPYC).", "r²SCAN+SOC single point with band energies (78 atoms, 12 k-points, with a search for the band edges over many further k-points): 4.0 min on 16 vCPUs (AMD EPYC).", "Together these used 99 vCPU-minutes."]}}